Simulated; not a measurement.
{"formula": "As2Se3", "space_group": "P-1", "property": "point defect", "of": {"defect": "Br on Se's site", "site": ["Se", "2i", 0.3219, 0.7824, 0.8853]}, "method": {"name": "HSE06 supercell at one k-point, with the atoms held where r²SCAN+rVV10 left them after a search in PBEsol, and corrected for its size", "program": "VASP 6.6.1, with our DFT code for the band gap and the permittivities, and pydefect 0.10.1 for the correction"}, "notes": ["Charges from +1 to −1 were calculated, in a supercell of 60 atoms whose images lie 11.0 Å apart. There, at one mean-value k-point, away from Γ, VASP relaxed twelve defect structures with PBEsol, and then, with r²SCAN+rVV10, the best at each charge that the defect held. A relaxation stops, often at its first step in the second functional, once it is predicted to gain under 4 meV more in the first or 8 meV in the second, and that gain is counted. One that runs out of steps may have up to 50 meV left. The size correction (after Kumagai and Oba) uses a static permittivity of 7.2 to 10.2 by axis. Of three sites it is on the one that is lowest at a charge of +1, by 0.13 and 0.29 eV in PBEsol. Its other charges were started only there, and on another site its levels may differ. Of the six sites that Se has, only three were calculated.", "Only the nearest neighbours are listed, so longer bonds may be left out.", "The remaining notes are on the crystal's structure and ground state.", "The gap in r²SCAN+rVV10 is typically 20 to 30% too narrow, by our tests."], "values": {"host_band_gap_eV": 1.9, "stable_charges": [1, 0, -1], "transition_levels": [{"charges": "+1/0", "above_valence_band_eV": 0.87, "below_conduction_band_eV": 1.03}, {"charges": "0/-1", "above_valence_band_eV": 1.23, "below_conduction_band_eV": 0.67}]}, "structure": {"cell": {"a": 6.063, "b": 9.103, "c": 10.547, "alpha": 102.12, "beta": 102.63, "gamma": 89.73}, "sites": [["As", "2i", 0.0573, 0.1292, 0.1643], ["As", "2i", 0.1786, 0.8173, 0.3373], ["As", "2i", 0.3925, 0.6878, 0.6667], ["As", "2i", 0.3942, 0.3701, 0.8275], ["Se", "2i", 0.0545, 0.2848, 0.8804], ["Se", "2i", 0.0854, 0.0779, 0.3829], ["Se", "2i", 0.2316, 0.3792, 0.2438], ["Se", "2i", 0.2604, 0.4275, 0.6104], ["Se", "2i", 0.3219, 0.7824, 0.8853], ["Se", "2i", 0.4955, 0.881, 0.2551]], "relaxed_in": "r²SCAN+rVV10", "starting_structure": "a guess, made by putting other elements into another crystal's structure, and relaxing or resizing it with learned potentials"}, "ground_state": {"method": "r²SCAN+rVV10", "program": "our DFT code", "energy_above_hull_meV_per_atom": 21, "magnetic_order": "none"}, "notes_on_the_results": {"notes": ["VASP then ran HSE06 on three of the defect's structures and on the perfect cell, with the atoms held. Those are the states that were stable in r²SCAN or might become so, and the hybrid hasn't tested any other charge. The valence-band top is the perfect cell's highest level, moved by r²SCAN's step from its k-point to the true top, and the gap of 1.9 eV is HSE06's by our DFT code.", "As the Fermi level rises through the gap, the defect's charge goes from +1 to 0, then −1. (+1/0) lies 0.87 eV above the valence-band top and 1.03 eV below the conduction-band bottom. (0/−1) lies 1.23 eV above the valence-band top and 0.67 eV below the conduction-band bottom.", "Counting from the valence-band top, the study from r²SCAN+rVV10's energies, in the same gap, has (+1/0) at 0.83 eV; (0/−1) at 1.10 eV.", "At a charge of +1, it has 1 As at 2.42 Å, where Se had 2 As at 2.42 Å (of which 1 As is now 3.37 Å away), and one As atom has moved 1.0 Å away from the defect's site. At a charge of 0, with one unpaired electron and 64% of the atoms' spin on one As, it has 1 As at 2.43 Å, where Se had 2 As at 2.42 Å (of which 1 As is now 3.33 Å away), and lies 0.3 Å off the site. At a charge of −1, it has 1 As at 2.42 Å, where Se had 2 As at 2.42 Å (of which 1 As is now 3.47 Å away), and one As atom has moved 0.9 Å away from the defect's site.", "The remaining notes are on the crystal's structure and ground state.", "The crystal lies 21 meV per atom above another structure of this formula, a measured one (COD 9011471) in space group P2_1/c."], "on_the_method": {"known_error": "Twenty donors' levels were 0.13 eV from measured ones on average, but the eight deeper than 0.1 eV were 0.3 off and the worst 1.2."}}, "run_times": {"this_property": ["Our DFT code, r²SCAN single point (20 atoms, 24 k-points): 25 s on 4 vCPUs (AMD EPYC).", "Our DFT code, r²SCAN single point (20 atoms, 72 k-points): 20 s on 16 vCPUs (AMD EPYC).", "Our DFT code, r²SCAN single point with band energies, 3 runs (20 atoms, 24 k-points): from 15 s (bands at 15 k-points) to 26 s (bands at 84 k-points) on 16 vCPUs (AMD EPYC), summing to 61 s.", "Our DFT code, HSE06 single point with band energies (20 atoms, 30 k-points, bands at 4 k-points): 6.8 min on 32 vCPUs (Intel Xeon).", "Our DFT code, r²SCAN single point with band energies (20 atoms, 45 k-points, bands at 4 k-points): 17 s on 16 vCPUs (Intel Xeon).", "Our DFT code, r²SCAN DFPT Γ-point phonons, permittivity and Born charges with their ground state (20 atoms, 36 k-points, further k-points of its own for the field's response): 4.5 min on 16 vCPUs (Intel Xeon).", "pydefect, finite-size charge corrections, 13 runs: 2 to 3 s each on 4 vCPUs (AMD EPYC), summing to 29 s.", "Its runs, timed or not, include those on the perfect crystal, and the semilocal search for the defect's structures."]}}